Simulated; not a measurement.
{"formula": "ZrNi", "space_group": "Cmcm", "property": "sound speeds, the Debye temperature, and rough estimates of the thermal conductivity", "method": {"name": "Christoffel's equation for sound, starting from the crystal as relaxed in r²SCAN+D3", "program": "dft", "run_in": "r²SCAN+D3", "by_quantity": ["Debye temperature, longitudinal speed of sound, transverse speed of sound: r²SCAN+D3, from the elastic constants"], "in_general": "The elastic constants, from strained cells in the ground state's own method, give the speeds and the Debye temperature. Cahill's model gives the conductivity of a glass, and Slack's formula a rough one for the crystal, with no scattering calculated and the anharmonicity guessed from Poisson's ratio. In our test on 51 measured crystals, with r²SCAN's elastic constants, Slack's was typically off by a factor of 2.6, either way. The ground state's own program gives the stresses. Our own scripts fit the elastic constants to them, and apply the published formulas."}, "values": {"longitudinal_sound_speed_of_a_polycrystal_in_km/s": 5.17, "shear_sound_speed_of_a_polycrystal_in_km/s": 2.27, "Debye_mean_of_the_sound_speeds_in_km/s": 2.5, "highest_sound_speed_in_any_direction_in_km/s": 5.92, "lowest_sound_speed_in_any_direction_in_km/s": 1.0, "acoustic_impedance_of_a_polycrystal_in_MRayl": 39.5, "Debye_temperature_from_the_elastic_constants_in_K": 294, "least_lattice_thermal_conductivity_at_300_K_by_Cahill's_model_in_W/(m_K)": 0.76, "lattice_thermal_conductivity_at_300_K_by_Slack's_formula_in_W/(m_K)": null}, "structure": {"cell": {"a": 3.245, "b": 9.965, "c": 4.029}, "sites": [["Zr", "4c", 0, 0.1384, 0.25], ["Ni", "4c", 0, 0.4167, 0.25]], "relaxed_in": "r²SCAN+D3", "starting_structure": "a measured one from the Crystallography Open Database"}, "notes_on_the_results": {"notes": ["Sound, from the elastic constants by the DFT code's r²SCAN+D3: in a polycrystal 5.17 km/s lengthwise and 2.27 in shear, from a bulk modulus of 152 GPa, a shear modulus of 39.3 GPa and a density of 7.64 g/cm³. Its acoustic impedance is 39.5 MRayl.", "The three waves' speeds in km/s are 5.13, 3.10 and 1.00 along a; 5.36, 3.52 and 1.00 along b; 5.38, 3.52 and 3.10 along c. Over all directions they range from 1.00 to 5.92.", "Debye temperature: 294 K, from a mean speed of 2.50 km/s, which is over the single crystal's directions and weights the slowest waves most.", "Cahill's model gives 0.76 W/(m K) at 300 K for the conductivity that its lattice would have as a glass, which is roughly the least that it could have.", "In r²SCAN+D3 it is a metal, whose electrons carry and scatter heat, so Slack's estimate is left out."]}, "run_times": {"this_calculation": ["r²SCAN+D3 relaxation in a fixed cell for the elastic constants, 6 runs (4 atoms, 9,522 k-points): from 77 s (4 steps) to 4.7 min (5 steps) on 16 vCPUs, summing to 18 min."]}}